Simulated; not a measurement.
{"formula": "Sr2Pd4Ge3Si", "space_group": "P-4m2", "property": "Bader charges", "method": {"name": "r²SCAN, with Bader's analysis of the density", "program": "our DFT code", "known_error": "In our tests on over 100 crystals, our DFT code's and VASP's mean charges of an element differed by 0.01 e in the median, and by about 0.3 e at most, in perchlorates, where our DFT code's match a calculation with all the electrons."}, "notes": ["Sites are numbered by element in the order of the structure's list, and are given only where an element's atoms differ by 0.05 e or more.", "A Bader charge is not an oxidation state: in a salt it's usually smaller, and in an alloy it also counts how the atoms share the space.", "Our own script averages the atoms' charges, and gives any maximum of the density on a bond between two like atoms of a non-metal or metalloid to those atoms.", "Electrons between the atoms, as in an electride, count as an atom's unless the density has a maximum there."], "values": {"mean_charges_e": {"Sr": 1.41, "Pd": -0.74, "Ge": -0.02, "Si": 0.2}, "charges_of_unlike_sites_e": {"Pd1": -0.57, "Pd2": -0.57, "Pd3": -0.91, "Ge1": 0.06, "Ge2": -0.06}, "mean_basin_volumes_Å3": {"Sr": 17.9, "Pd": 21.3, "Ge": 18.8, "Si": 17.1}}, "structure": {"cell": {"a": 4.358, "c": 10.258}, "sites": [["Sr", "2g", 0, 0.5, 0.2544], ["Pd", "1a", 0, 0, 0], ["Pd", "1b", 0.5, 0.5, 0], ["Pd", "2g", 0, 0.5, 0.6205], ["Ge", "1c", 0.5, 0.5, 0.5], ["Ge", "2g", 0, 0.5, 0.8743], ["Si", "1d", 0, 0, 0.5]], "relaxed_in": "r²SCAN", "starting_structure": "a calculated one from the Alexandria database"}, "ground_state": {"method": "r²SCAN", "program": "our DFT code", "energy_above_hull_meV_per_atom": 33, "magnetic_order": "none"}, "run_times": {"this_property": ["Our DFT code, r²SCAN single point with Bader charges (10 atoms, 432 k-points): 38 s on 4 vCPUs (AMD EPYC)."]}}